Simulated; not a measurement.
{"series": "The resistance that guests add to the Σ3 (112)[1-10] symmetric tilt boundary of Al3Sc (L12)", "what_changes": "the guest", "about": "These values are gathered from the members' own records, and the series may have further members that aren't given here. A pair of members is compared in the methods that have both. The methods disagree on it if two put it in opposite orders, each by more than any stated margin, and it's otherwise too close to tell if one is within that margin. Signs are counted likewise. A percentage is null where the mean size is within the margin. Agreement between methods doesn't show that they're right.", "quantities": [{"quantity": "the added specific resistance at 0.61 guests per nm², in fΩ m²", "methods_and_checks": [{"for": ["Al in place of Sc", "B as an interstitial", "C as an interstitial", "Cl in place of Al", "Cl in place of Sc", "Co in place of Sc", "Cu in place of Al", "Cu in place of Sc", "F as an interstitial", "H as an interstitial", "Mo in place of Al", "N as an interstitial", "Ni in place of Al", "Ni in place of Sc", "O as an interstitial", "P in place of Al", "P in place of Sc", "Ru in place of Al", "Ru in place of Sc", "S in place of Al", "S in place of Sc", "Sc in place of Al", "Si in place of Al", "Si in place of Sc", "Ta in place of Sc", "Ti in place of Al", "Ti in place of Sc", "W in place of Al", "W in place of Sc"], "about": "Landauer transmission from plane-wave DFT, in r²SCAN, PBEsol and LAK (the meta-GGA of Lebeda, Aschebrock and Kümmel), across one flat, ordered boundary that r²SCAN relaxed from potentials' proposals. The resistance leaves out the perfect crystals' ballistic one. We found no usable measurement of what a known amount of an impurity adds to a boundary's resistance. On elemental metals' clean boundaries this method missed its lab check, as in earlier studies, since real polycrystals resisted up to several times as much. The guests are an ordered array, relaxed from the lowest site that a dilute search found."}, {"for": ["Co in place of Al", "Mn in place of Al", "Mn in place of Sc"], "about": "The resistance leaves out the perfect crystals' ballistic one. We found no usable measurement of what a known amount of an impurity adds to a boundary's resistance. On elemental metals' clean boundaries this method missed its lab check, as in earlier studies, since real polycrystals resisted up to several times as much. The guests are an ordered array, relaxed from the lowest site that a dilute search found."}], "members": [{"member": "Al in place of Sc", "note": "The clean boundary has 1.78 fΩ m² in r²SCAN. In r²SCAN and PBEsol and LAK this cell or the clean one lacks the second, refined self-consistent run, so their difference is less sure. In the transmission's longer slab r²SCAN leaves a force of 0.11 eV/Å on a relaxed atom.", "r²SCAN": 0.05, "PBEsol": 0.06, "LAK": 0.05}, {"member": "B as an interstitial", "note": "The clean boundary has 1.78 fΩ m² in r²SCAN. In r²SCAN and PBEsol and LAK this cell or the clean one lacks the second, refined self-consistent run, so their difference is less sure. In the transmission's longer slab r²SCAN leaves a force of 0.11 eV/Å on a relaxed atom.", "r²SCAN": 0.03, "PBEsol": 0.05, "LAK": 0.03}, {"member": "C as an interstitial", "note": "The clean boundary has 1.78 fΩ m² in r²SCAN. In r²SCAN and PBEsol and LAK this cell or the clean one lacks the second, refined self-consistent run, so their difference is less sure. In the transmission's longer slab r²SCAN leaves a force of 0.11 eV/Å on a relaxed atom.", "r²SCAN": 0.09, "PBEsol": 0.09, "LAK": 0.1}, {"member": "Cl in place of Al", "note": "The clean boundary has 1.78 fΩ m² in r²SCAN. In r²SCAN and PBEsol and LAK this cell or the clean one lacks the second, refined self-consistent run, so their difference is less sure. In the transmission's longer slab r²SCAN leaves a force of 0.10 eV/Å on a relaxed atom.", "r²SCAN": 0.12, "PBEsol": 0.1, "LAK": 0.15}, {"member": "Cl in place of Sc", "note": "The clean boundary has 1.78 fΩ m² in r²SCAN. In r²SCAN and PBEsol and LAK this cell or the clean one lacks the second, refined self-consistent run, so their difference is less sure. In the transmission's longer slab r²SCAN leaves a force of 0.10 eV/Å on a relaxed atom.", "r²SCAN": 0.06, "PBEsol": 0.07, "LAK": 0.07}, {"member": "Co in place of Al", "r²SCAN": 0.14, "PBEsol": 0.21, "LDA": 0.21}, {"member": "Co in place of Sc", "note": "The clean boundary has 1.78 fΩ m² in r²SCAN. In r²SCAN and PBEsol and LAK this cell or the clean one lacks the second, refined self-consistent run, so their difference is less sure. In the transmission's longer slab r²SCAN leaves a force of 0.10 eV/Å on a relaxed atom.", "r²SCAN": 0.16, "PBEsol": 0.18, "LAK": 0.17}, {"member": "Cu in place of Al", "note": "The clean boundary has 1.78 fΩ m² in r²SCAN. In r²SCAN the guest hardly binds to this boundary, if at all, so it wouldn't gather there. Its site lies 1.9 Å from the plane. In r²SCAN and PBEsol and LAK this cell or the clean one lacks the second, refined self-consistent run, so their difference is less sure. In the transmission's longer slab r²SCAN leaves a force of 0.10 eV/Å on a relaxed atom.", "r²SCAN": 0.09, "PBEsol": 0.1, "LAK": 0.09}, {"member": "Cu in place of Sc", "note": "The clean boundary has 1.78 fΩ m² in r²SCAN. In r²SCAN and PBEsol and LAK this cell or the clean one lacks the second, refined self-consistent run, so their difference is less sure. In the transmission's longer slab r²SCAN leaves a force of 0.11 eV/Å on a relaxed atom.", "r²SCAN": 0.03, "PBEsol": 0.04, "LAK": 0.03}, {"member": "F as an interstitial", "note": "The clean boundary has 1.78 fΩ m² in r²SCAN. In r²SCAN and PBEsol and LAK this cell or the clean one lacks the second, refined self-consistent run, so their difference is less sure. In the transmission's longer slab r²SCAN leaves a force of 0.10 eV/Å on a relaxed atom.", "r²SCAN": -0.02, "PBEsol": 0.0, "LAK": -0.02}, {"member": "H as an interstitial", "note": "The clean boundary has 1.78 fΩ m² in r²SCAN. In r²SCAN and PBEsol and LAK this cell or the clean one lacks the second, refined self-consistent run, so their difference is less sure. In the transmission's longer slab r²SCAN leaves a force of 0.10 eV/Å on a relaxed atom.", "r²SCAN": 0.02, "PBEsol": 0.02, "LAK": 0.02}, {"member": "Mn in place of Al", "r²SCAN": 0.09, "PBEsol": 0.08, "LDA": 0.08}, {"member": "Mn in place of Sc", "r²SCAN": 0.07, "PBEsol": 0.1, "LDA": 0.12}, {"member": "Mo in place of Al", "note": "The clean boundary has 1.78 fΩ m² in r²SCAN. In r²SCAN and PBEsol and LAK this cell or the clean one lacks the second, refined self-consistent run, so their difference is less sure. In the transmission's longer slab r²SCAN leaves a force of 0.10 eV/Å on a relaxed atom.", "r²SCAN": -0.03, "PBEsol": -0.02, "LAK": -0.02}, {"member": "N as an interstitial", "note": "The clean boundary has 1.78 fΩ m² in r²SCAN. In r²SCAN and PBEsol and LAK this cell or the clean one lacks the second, refined self-consistent run, so their difference is less sure. In the transmission's longer slab r²SCAN leaves a force of 0.11 eV/Å on a relaxed atom.", "r²SCAN": 0.12, "PBEsol": 0.11, "LAK": 0.13}, {"member": "Ni in place of Al", "note": "The clean boundary has 1.78 fΩ m² in r²SCAN. In r²SCAN and PBEsol and LAK this cell or the clean one lacks the second, refined self-consistent run, so their difference is less sure. In the transmission's longer slab r²SCAN leaves a force of 0.10 eV/Å on a relaxed atom.", "r²SCAN": 0.14, "PBEsol": 0.15, "LAK": 0.15}, {"member": "Ni in place of Sc", "note": "The clean boundary has 1.78 fΩ m² in r²SCAN. In r²SCAN and PBEsol and LAK this cell or the clean one lacks the second, refined self-consistent run, so their difference is less sure. In the transmission's longer slab r²SCAN leaves a force of 0.10 eV/Å on a relaxed atom.", "r²SCAN": 0.12, "PBEsol": 0.14, "LAK": 0.13}, {"member": "O as an interstitial", "note": "The clean boundary has 1.78 fΩ m² in r²SCAN. In r²SCAN and PBEsol and LAK this cell or the clean one lacks the second, refined self-consistent run, so their difference is less sure. In the transmission's longer slab r²SCAN leaves a force of 0.10 eV/Å on a relaxed atom.", "r²SCAN": -0.01, "PBEsol": 0.01, "LAK": -0.01}, {"member": "P in place of Al", "note": "The clean boundary has 1.78 fΩ m² in r²SCAN. In r²SCAN and PBEsol and LAK this cell or the clean one lacks the second, refined self-consistent run, so their difference is less sure. In the transmission's longer slab r²SCAN leaves a force of 0.10 eV/Å on a relaxed atom.", "r²SCAN": 0.02, "PBEsol": 0.02, "LAK": 0.02}, {"member": "P in place of Sc", "note": "The clean boundary has 1.78 fΩ m² in r²SCAN. In r²SCAN and PBEsol and LAK this cell or the clean one lacks the second, refined self-consistent run, so their difference is less sure. In the transmission's longer slab r²SCAN leaves a force of 0.11 eV/Å on a relaxed atom.", "r²SCAN": 0.03, "PBEsol": 0.04, "LAK": 0.05}, {"member": "Ru in place of Al", "note": "The clean boundary has 1.78 fΩ m² in r²SCAN. In r²SCAN and PBEsol and LAK this cell or the clean one lacks the second, refined self-consistent run, so their difference is less sure. In the transmission's longer slab r²SCAN leaves a force of 0.10 eV/Å on a relaxed atom.", "r²SCAN": 0.21, "PBEsol": 0.21, "LAK": 0.23}, {"member": "Ru in place of Sc", "note": "The clean boundary has 1.78 fΩ m² in r²SCAN. In r²SCAN and PBEsol and LAK this cell or the clean one lacks the second, refined self-consistent run, so their difference is less sure. In the transmission's longer slab r²SCAN leaves a force of 0.10 eV/Å on a relaxed atom.", "r²SCAN": 0.2, "PBEsol": 0.22, "LAK": 0.21}, {"member": "S in place of Al", "note": "The clean boundary has 1.78 fΩ m² in r²SCAN. In r²SCAN and PBEsol and LAK this cell or the clean one lacks the second, refined self-consistent run, so their difference is less sure. In the transmission's longer slab r²SCAN leaves a force of 0.10 eV/Å on a relaxed atom.", "r²SCAN": 0.03, "PBEsol": 0.04, "LAK": 0.05}, {"member": "S in place of Sc", "note": "The clean boundary has 1.78 fΩ m² in r²SCAN. In r²SCAN and PBEsol and LAK this cell or the clean one lacks the second, refined self-consistent run, so their difference is less sure. In the transmission's longer slab r²SCAN leaves a force of 0.10 eV/Å on a relaxed atom.", "r²SCAN": 0.05, "PBEsol": 0.05, "LAK": 0.07}, {"member": "Sc in place of Al", "note": "The clean boundary has 1.78 fΩ m² in r²SCAN. In r²SCAN and PBEsol and LAK this cell or the clean one lacks the second, refined self-consistent run, so their difference is less sure. In the transmission's longer slab r²SCAN leaves a force of 0.10 eV/Å on a relaxed atom.", "r²SCAN": 0.01, "PBEsol": 0.01, "LAK": 0.02}, {"member": "Si in place of Al", "note": "The clean boundary has 1.78 fΩ m² in r²SCAN. In r²SCAN and PBEsol and LAK this cell or the clean one lacks the second, refined self-consistent run, so their difference is less sure. In the transmission's longer slab r²SCAN leaves a force of 0.10 eV/Å on a relaxed atom.", "r²SCAN": -0.01, "PBEsol": -0.01, "LAK": -0.01}, {"member": "Si in place of Sc", "note": "The clean boundary has 1.78 fΩ m² in r²SCAN. In r²SCAN and PBEsol and LAK this cell or the clean one lacks the second, refined self-consistent run, so their difference is less sure. In the transmission's longer slab r²SCAN leaves a force of 0.11 eV/Å on a relaxed atom.", "r²SCAN": 0.03, "PBEsol": 0.04, "LAK": 0.04}, {"member": "Ta in place of Sc", "note": "The clean boundary has 1.78 fΩ m² in r²SCAN. In r²SCAN and PBEsol and LAK this cell or the clean one lacks the second, refined self-consistent run, so their difference is less sure. In the transmission's longer slab r²SCAN leaves a force of 0.10 eV/Å on a relaxed atom.", "r²SCAN": 0.03, "PBEsol": 0.03, "LAK": 0.04}, {"member": "Ti in place of Al", "note": "The clean boundary has 1.78 fΩ m² in r²SCAN. In r²SCAN and PBEsol and LAK this cell or the clean one lacks the second, refined self-consistent run, so their difference is less sure. In the transmission's longer slab r²SCAN leaves a force of 0.10 eV/Å on a relaxed atom.", "r²SCAN": -0.05, "PBEsol": -0.05, "LAK": -0.04}, {"member": "Ti in place of Sc", "note": "The clean boundary has 1.78 fΩ m² in r²SCAN. In r²SCAN and PBEsol and LAK this cell or the clean one lacks the second, refined self-consistent run, so their difference is less sure. In the transmission's longer slab r²SCAN leaves a force of 0.10 eV/Å on a relaxed atom.", "r²SCAN": 0.02, "PBEsol": 0.02, "LAK": 0.02}, {"member": "W in place of Al", "note": "The clean boundary has 1.78 fΩ m² in r²SCAN. In r²SCAN and PBEsol and LAK this cell or the clean one lacks the second, refined self-consistent run, so their difference is less sure. In the transmission's longer slab r²SCAN leaves a force of 0.10 eV/Å on a relaxed atom.", "r²SCAN": -0.05, "PBEsol": -0.04, "LAK": -0.04}, {"member": "W in place of Sc", "note": "The clean boundary has 1.78 fΩ m² in r²SCAN. In r²SCAN and PBEsol and LAK this cell or the clean one lacks the second, refined self-consistent run, so their difference is less sure. In the transmission's longer slab r²SCAN leaves a force of 0.10 eV/Å on a relaxed atom.", "r²SCAN": 0.11, "PBEsol": 0.12, "LAK": 0.12}], "agreement": {"margin": 0.053, "PBEsol against r²SCAN": {"on_each_member's_sign": {"agree": 14, "disagree": 0, "too_close_to_tell": 18}, "on_each_pair's_order": {"agree": 269, "disagree": 0, "too_close_to_tell": 227}, "mean_difference": 0.00906, "mean_absolute_difference_as_percent_of_the_mean_size": 16.5, "mean_absolute_difference_in_changes_between_members_as_percent_of_their_mean_size": 19.3}, "LAK against r²SCAN": {"on_each_member's_sign": {"agree": 11, "disagree": 0, "too_close_to_tell": 18}, "on_each_pair's_order": {"agree": 234, "disagree": 0, "too_close_to_tell": 172}, "mean_difference": 0.00862, "mean_absolute_difference_as_percent_of_the_mean_size": 12.9, "mean_absolute_difference_in_changes_between_members_as_percent_of_their_mean_size": 10.6}, "LDA against r²SCAN": {"on_each_member's_sign": {"agree": 3, "disagree": 0}, "on_each_pair's_order": {"agree": 1, "disagree": 0, "too_close_to_tell": 2}, "mean_difference": 0.0367, "mean_absolute_difference_as_percent_of_the_mean_size": 43.3, "mean_absolute_difference_in_changes_between_members_as_percent_of_their_mean_size": null}}}, {"quantity": "the added specific resistance at 1.22 guests per nm², in fΩ m²", "methods_and_checks": [{"for": ["Al in place of Sc", "B as an interstitial", "C as an interstitial", "Cl in place of Al", "Cl in place of Sc", "Cu in place of Al", "Cu in place of Sc", "F as an interstitial", "H as an interstitial", "Mo in place of Al", "N as an interstitial", "Ni in place of Al", "Ni in place of Sc", "O as an interstitial", "P in place of Al", "P in place of Sc", "Ru in place of Al", "Ru in place of Sc", "S in place of Al", "S in place of Sc", "Sc in place of Al", "Si in place of Al", "Si in place of Sc", "Ta in place of Sc", "Ti in place of Al", "Ti in place of Sc", "W in place of Al", "W in place of Sc"], "about": "Landauer transmission from plane-wave DFT, in r²SCAN, PBEsol and LAK (the meta-GGA of Lebeda, Aschebrock and Kümmel), across one flat, ordered boundary that r²SCAN relaxed from potentials' proposals. The resistance leaves out the perfect crystals' ballistic one. We found no usable measurement of what a known amount of an impurity adds to a boundary's resistance. On elemental metals' clean boundaries this method missed its lab check, as in earlier studies, since real polycrystals resisted up to several times as much. The guests are an ordered array, relaxed from the lowest site that a dilute search found."}, {"for": ["Co in place of Al", "Co in place of Sc", "Mn in place of Al", "Mn in place of Sc"], "about": "The resistance leaves out the perfect crystals' ballistic one. We found no usable measurement of what a known amount of an impurity adds to a boundary's resistance. On elemental metals' clean boundaries this method missed its lab check, as in earlier studies, since real polycrystals resisted up to several times as much. The guests are an ordered array, relaxed from the lowest site that a dilute search found."}], "members": [{"member": "Al in place of Sc", "note": "The clean boundary has 1.78 fΩ m² in r²SCAN. In r²SCAN and PBEsol and LAK this cell or the clean one lacks the second, refined self-consistent run, so their difference is less sure. In the transmission's longer slab r²SCAN leaves a force of 0.10 eV/Å on a relaxed atom.", "r²SCAN": 0.02, "PBEsol": 0.05, "LAK": 0.03}, {"member": "B as an interstitial", "note": "The clean boundary has 1.78 fΩ m² in r²SCAN. In r²SCAN and PBEsol and LAK this cell or the clean one lacks the second, refined self-consistent run, so their difference is less sure. In the transmission's longer slab r²SCAN leaves a force of 0.11 eV/Å on a relaxed atom.", "r²SCAN": 0.14, "PBEsol": 0.15, "LAK": 0.16}, {"member": "C as an interstitial", "note": "The clean boundary has 1.78 fΩ m² in r²SCAN. In r²SCAN and PBEsol and LAK this cell or the clean one lacks the second, refined self-consistent run, so their difference is less sure. In the transmission's longer slab r²SCAN leaves a force of 0.11 eV/Å on a relaxed atom.", "r²SCAN": 0.11, "PBEsol": 0.12, "LAK": 0.12}, {"member": "Cl in place of Al", "note": "The clean boundary has 1.78 fΩ m² in r²SCAN. In r²SCAN and PBEsol and LAK this cell or the clean one lacks the second, refined self-consistent run, so their difference is less sure. In the transmission's longer slab r²SCAN leaves a force of 0.10 eV/Å on a relaxed atom.", "r²SCAN": 0.18, "PBEsol": 0.14, "LAK": 0.22}, {"member": "Cl in place of Sc", "note": "The clean boundary has 1.78 fΩ m² in r²SCAN. In r²SCAN and PBEsol and LAK this cell or the clean one lacks the second, refined self-consistent run, so their difference is less sure. In the transmission's longer slab r²SCAN leaves a force of 0.11 eV/Å on a relaxed atom.", "r²SCAN": 0.14, "PBEsol": 0.14, "LAK": 0.16}, {"member": "Co in place of Al", "r²SCAN": 0.28, "PBEsol": 0.42, "LDA": 0.42}, {"member": "Co in place of Sc", "r²SCAN": 0.2, "PBEsol": 0.21, "LDA": 0.22}, {"member": "Cu in place of Al", "note": "The clean boundary has 1.78 fΩ m² in r²SCAN. In r²SCAN the guest hardly binds to this boundary, if at all, so it wouldn't gather there. Its site lies 1.9 Å from the plane. In r²SCAN and PBEsol and LAK this cell or the clean one lacks the second, refined self-consistent run, so their difference is less sure. In the transmission's longer slab r²SCAN leaves a force of 0.10 eV/Å on a relaxed atom.", "r²SCAN": 0.2, "PBEsol": 0.2, "LAK": 0.21}, {"member": "Cu in place of Sc", "note": "The clean boundary has 1.78 fΩ m² in r²SCAN. From its start at the searched site the grains slid by 0.4 Å, and neighbours' distances changed by up to 0.5 Å. So the boundary has changed its form, and the added resistance includes that. In r²SCAN and PBEsol and LAK this cell or the clean one lacks the second, refined self-consistent run, so their difference is less sure. In the transmission's longer slab r²SCAN leaves a force of 0.11 eV/Å on a relaxed atom.", "r²SCAN": -0.08, "PBEsol": -0.04, "LAK": -0.07}, {"member": "F as an interstitial", "note": "The clean boundary has 1.78 fΩ m² in r²SCAN. In r²SCAN and PBEsol and LAK this cell or the clean one lacks the second, refined self-consistent run, so their difference is less sure. In the transmission's longer slab r²SCAN leaves a force of 0.11 eV/Å on a relaxed atom.", "r²SCAN": -0.03, "PBEsol": -0.01, "LAK": -0.04}, {"member": "H as an interstitial", "note": "The clean boundary has 1.78 fΩ m² in r²SCAN. In r²SCAN and PBEsol and LAK this cell or the clean one lacks the second, refined self-consistent run, so their difference is less sure. In the transmission's longer slab r²SCAN leaves a force of 0.10 eV/Å on a relaxed atom.", "r²SCAN": 0.01, "PBEsol": 0.0, "LAK": 0.02}, {"member": "Mn in place of Al", "r²SCAN": 0.12, "PBEsol": 0.08, "LDA": 0.08}, {"member": "Mn in place of Sc", "r²SCAN": 0.14, "PBEsol": 0.14, "LDA": 0.17}, {"member": "Mo in place of Al", "note": "The clean boundary has 1.78 fΩ m² in r²SCAN. In r²SCAN and PBEsol and LAK this cell or the clean one lacks the second, refined self-consistent run, so their difference is less sure. In the transmission's longer slab r²SCAN leaves a force of 0.10 eV/Å on a relaxed atom.", "r²SCAN": 0.04, "PBEsol": 0.06, "LAK": 0.05}, {"member": "N as an interstitial", "note": "The clean boundary has 1.78 fΩ m² in r²SCAN. In r²SCAN and PBEsol and LAK this cell or the clean one lacks the second, refined self-consistent run, so their difference is less sure. In the transmission's longer slab r²SCAN leaves a force of 0.11 eV/Å on a relaxed atom.", "r²SCAN": 0.19, "PBEsol": 0.19, "LAK": 0.21}, {"member": "Ni in place of Al", "note": "The clean boundary has 1.78 fΩ m² in r²SCAN. In r²SCAN and PBEsol and LAK this cell or the clean one lacks the second, refined self-consistent run, so their difference is less sure. In the transmission's longer slab r²SCAN leaves a force of 0.10 eV/Å on a relaxed atom.", "r²SCAN": 0.31, "PBEsol": 0.32, "LAK": 0.32}, {"member": "Ni in place of Sc", "note": "The clean boundary has 1.78 fΩ m² in r²SCAN. In r²SCAN and PBEsol and LAK this cell or the clean one lacks the second, refined self-consistent run, so their difference is less sure. In the transmission's longer slab r²SCAN leaves a force of 0.10 eV/Å on a relaxed atom.", "r²SCAN": 0.23, "PBEsol": 0.26, "LAK": 0.24}, {"member": "O as an interstitial", "note": "The clean boundary has 1.78 fΩ m² in r²SCAN. In r²SCAN and PBEsol and LAK this cell or the clean one lacks the second, refined self-consistent run, so their difference is less sure. In the transmission's longer slab r²SCAN leaves a force of 0.10 eV/Å on a relaxed atom.", "r²SCAN": -0.01, "PBEsol": 0.02, "LAK": -0.01}, {"member": "P in place of Al", "note": "The clean boundary has 1.78 fΩ m² in r²SCAN. In r²SCAN and PBEsol and LAK this cell or the clean one lacks the second, refined self-consistent run, so their difference is less sure. In the transmission's longer slab r²SCAN leaves a force of 0.10 eV/Å on a relaxed atom.", "r²SCAN": -0.01, "PBEsol": -0.01, "LAK": 0.0}, {"member": "P in place of Sc", "note": "The clean boundary has 1.78 fΩ m² in r²SCAN. In r²SCAN and PBEsol and LAK this cell or the clean one lacks the second, refined self-consistent run, so their difference is less sure. In the transmission's longer slab r²SCAN leaves a force of 0.10 eV/Å on a relaxed atom.", "r²SCAN": 0.01, "PBEsol": 0.0, "LAK": 0.03}, {"member": "Ru in place of Al", "note": "The clean boundary has 1.78 fΩ m² in r²SCAN. In r²SCAN and PBEsol and LAK this cell or the clean one lacks the second, refined self-consistent run, so their difference is less sure. In the transmission's longer slab r²SCAN leaves a force of 0.10 eV/Å on a relaxed atom.", "r²SCAN": 0.44, "PBEsol": 0.45, "LAK": 0.46}, {"member": "Ru in place of Sc", "note": "The clean boundary has 1.78 fΩ m² in r²SCAN. In r²SCAN and PBEsol and LAK this cell or the clean one lacks the second, refined self-consistent run, so their difference is less sure. In the transmission's longer slab r²SCAN leaves a force of 0.10 eV/Å on a relaxed atom.", "r²SCAN": 0.22, "PBEsol": 0.25, "LAK": 0.23}, {"member": "S in place of Al", "note": "The clean boundary has 1.78 fΩ m² in r²SCAN. In r²SCAN and PBEsol and LAK this cell or the clean one lacks the second, refined self-consistent run, so their difference is less sure. In the transmission's longer slab r²SCAN leaves a force of 0.10 eV/Å on a relaxed atom.", "r²SCAN": 0.01, "PBEsol": 0.01, "LAK": 0.03}, {"member": "S in place of Sc", "note": "The clean boundary has 1.78 fΩ m² in r²SCAN. In r²SCAN and PBEsol and LAK this cell or the clean one lacks the second, refined self-consistent run, so their difference is less sure. In the transmission's longer slab r²SCAN leaves a force of 0.10 eV/Å on a relaxed atom.", "r²SCAN": 0.18, "PBEsol": 0.17, "LAK": 0.21}, {"member": "Sc in place of Al", "note": "The clean boundary has 1.78 fΩ m² in r²SCAN. In r²SCAN and PBEsol and LAK this cell or the clean one lacks the second, refined self-consistent run, so their difference is less sure. In the transmission's longer slab r²SCAN leaves a force of 0.10 eV/Å on a relaxed atom.", "r²SCAN": 0.04, "PBEsol": 0.05, "LAK": 0.04}, {"member": "Si in place of Al", "note": "The clean boundary has 1.78 fΩ m² in r²SCAN. In r²SCAN and PBEsol and LAK this cell or the clean one lacks the second, refined self-consistent run, so their difference is less sure. In the transmission's longer slab r²SCAN leaves a force of 0.10 eV/Å on a relaxed atom.", "r²SCAN": -0.03, "PBEsol": -0.03, "LAK": -0.03}, {"member": "Si in place of Sc", "note": "The clean boundary has 1.78 fΩ m² in r²SCAN. In r²SCAN and PBEsol and LAK this cell or the clean one lacks the second, refined self-consistent run, so their difference is less sure. In the transmission's longer slab r²SCAN leaves a force of 0.11 eV/Å on a relaxed atom.", "r²SCAN": -0.02, "PBEsol": 0.0, "LAK": -0.01}, {"member": "Ta in place of Sc", "note": "The clean boundary has 1.78 fΩ m² in r²SCAN. In r²SCAN and PBEsol and LAK this cell or the clean one lacks the second, refined self-consistent run, so their difference is less sure. In the transmission's longer slab r²SCAN leaves a force of 0.10 eV/Å on a relaxed atom.", "r²SCAN": 0.07, "PBEsol": 0.07, "LAK": 0.08}, {"member": "Ti in place of Al", "note": "The clean boundary has 1.78 fΩ m² in r²SCAN. In r²SCAN and PBEsol and LAK this cell or the clean one lacks the second, refined self-consistent run, so their difference is less sure. In the transmission's longer slab r²SCAN leaves a force of 0.10 eV/Å on a relaxed atom.", "r²SCAN": -0.03, "PBEsol": -0.02, "LAK": -0.02}, {"member": "Ti in place of Sc", "note": "The clean boundary has 1.78 fΩ m² in r²SCAN. In r²SCAN and PBEsol and LAK this cell or the clean one lacks the second, refined self-consistent run, so their difference is less sure. In the transmission's longer slab r²SCAN leaves a force of 0.10 eV/Å on a relaxed atom.", "r²SCAN": 0.04, "PBEsol": 0.04, "LAK": 0.04}, {"member": "W in place of Al", "note": "The clean boundary has 1.78 fΩ m² in r²SCAN. In r²SCAN and PBEsol and LAK this cell or the clean one lacks the second, refined self-consistent run, so their difference is less sure. In the transmission's longer slab r²SCAN leaves a force of 0.10 eV/Å on a relaxed atom.", "r²SCAN": 0.02, "PBEsol": 0.03, "LAK": 0.03}, {"member": "W in place of Sc", "note": "The clean boundary has 1.78 fΩ m² in r²SCAN. In r²SCAN and PBEsol and LAK this cell or the clean one lacks the second, refined self-consistent run, so their difference is less sure. In the transmission's longer slab r²SCAN leaves a force of 0.10 eV/Å on a relaxed atom.", "r²SCAN": 0.25, "PBEsol": 0.25, "LAK": 0.26}], "agreement": {"margin": 0.053, "PBEsol against r²SCAN": {"on_each_member's_sign": {"agree": 17, "disagree": 0, "too_close_to_tell": 15}, "on_each_pair's_order": {"agree": 342, "disagree": 0, "too_close_to_tell": 154}, "mean_difference": 0.0103, "mean_absolute_difference_as_percent_of_the_mean_size": 14.5, "mean_absolute_difference_in_changes_between_members_as_percent_of_their_mean_size": 19.1}, "LAK against r²SCAN": {"on_each_member's_sign": {"agree": 14, "disagree": 0, "too_close_to_tell": 14}, "on_each_pair's_order": {"agree": 254, "disagree": 0, "too_close_to_tell": 124}, "mean_difference": 0.0118, "mean_absolute_difference_as_percent_of_the_mean_size": 11.4, "mean_absolute_difference_in_changes_between_members_as_percent_of_their_mean_size": 7.3}, "LDA against r²SCAN": {"on_each_member's_sign": {"agree": 4, "disagree": 0}, "on_each_pair's_order": {"agree": 4, "disagree": 0, "too_close_to_tell": 2}, "mean_difference": 0.0375, "mean_absolute_difference_as_percent_of_the_mean_size": 31.1, "mean_absolute_difference_in_changes_between_members_as_percent_of_their_mean_size": 101.9}}}]}